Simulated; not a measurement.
{"formula": "C11H16O2", "space_group": "P2_1", "property": "Bader charges", "method": {"name": "r²SCAN+rVV10, with Bader's analysis of the density", "program": "our DFT code", "known_error": "In our tests on over 100 crystals, our DFT code's and VASP's mean charges of an element differed by 0.01 e in the median, and by about 0.3 e at most, in perchlorates, where our DFT code's match a calculation with all the electrons."}, "notes": ["Sites are numbered by element in the order of the structure's list, and are given only where an element's atoms differ by 0.05 e or more.", "A Bader charge is not an oxidation state: in a salt it's usually smaller, and in an alloy it also counts how the atoms share the space.", "Our own script averages the atoms' charges, and gives any maximum of the density on a bond between two like atoms of a non-metal or metalloid to those atoms.", "The remaining notes are on the crystal's structure and ground state.", "In a crystal of molecules, the gap in r²SCAN+rVV10 was typically 35 to 45% narrower than by G₀W₀ in our tests."], "values": {"mean_charges_e": {"C": 0.17, "H": 0.03, "O": -1.2}, "charges_of_unlike_sites_e": {"C1": -0.03, "C2": 0.02, "C3": -0.02, "C4": 0.01, "C5": 1.01, "C6": 1.01, "C7": -0.05, "C8": -0.1, "C9": 0.03, "C10": -0.03, "C11": 0.03, "H1": 0.05, "H2": 0.08, "H3": 0.0, "H4": 0.04, "H5": 0.02, "H6": 0.06, "H7": 0.01, "H8": 0.02, "H9": 0.01, "H10": 0.01, "H11": 0.0, "H12": 0.01, "H13": 0.06, "H14": 0.08, "H15": 0.06, "H16": 0.01}, "mean_basin_volumes_Å3": {"C": 8.5, "H": 6.3, "O": 18.3}}, "structure": {"cell": {"a": 5.294, "b": 7.099, "c": 12.258, "beta": 91.19}, "sites": [["C", "2a", 0.0282, 0, 0.1108], ["C", "2a", 0.071, 0.2342, 0.4202], ["C", "2a", 0.1297, 0.0374, 0.3731], ["C", "2a", 0.194, 0.1433, 0.1733], ["C", "2a", 0.2768, 0.549, 0.2753], ["C", "2a", 0.2964, 0.0446, 0.2748], ["C", "2a", 0.3095, 0.3426, 0.4403], ["C", "2a", 0.4031, 0.4767, 0.3759], ["C", "2a", 0.401, 0.2177, 0.1], ["C", "2a", 0.4416, 0.555, 0.1765], ["C", "2a", 0.4267, 0.8683, 0.8499], ["H", "2a", 0.0255, 0.7109, 0.503], ["H", "2a", 0.0493, 0.4687, 0.6493], ["H", "2a", 0.0456, 0.566, 0.9639], ["H", "2a", 0.0577, 0.8106, 0.6343], ["H", "2a", 0.0709, 0.2582, 0.1984], ["H", "2a", 0.1301, 0.4512, 0.8413], ["H", "2a", 0.1411, 0.8781, 0.0878], ["H", "2a", 0.227, 0.951, 0.4343], ["H", "2a", 0.2754, 0.8993, 0.9066], ["H", "2a", 0.3271, 0.6043, 0.1071], ["H", "2a", 0.3103, 0.2732, 0.0254], ["H", "2a", 0.3342, 0.8132, 0.776], ["H", "2a", 0.4267, 0.2951, 0.5089], ["H", "2a", 0.4122, 0.1607, 0.8059], ["H", "2a", 0.4046, 0.0268, 0.61], ["H", "2a", 0.4839, 0.5977, 0.9248], ["O", "2a", 0.0561, 0.6005, 0.2729], ["O", "2a", 0.5028, 0.9684, 0.2761]], "relaxed_in": "r²SCAN+rVV10", "starting_structure": "a measured one from the Crystallography Open Database"}, "ground_state": {"method": "r²SCAN+rVV10", "program": "our DFT code", "energy_above_hull_meV_per_atom": 150, "magnetic_order": "none"}, "notes_on_the_results": {"notes": ["The remaining notes are on the crystal's structure and ground state.", "Its volume ends 6% smaller than in the measured structure from which it began. The calculation leaves out thermal and zero-point expansion."]}, "run_times": {"this_property": ["Our DFT code, r²SCAN+rVV10 single point with Bader charges (58 atoms, 96 k-points): 35 s on 16 vCPUs (Intel Xeon)."]}}